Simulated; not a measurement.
{"formula": "La2AsTe", "space_group": "R-3m", "property": "optical response and colour of a metal", "method": {"name": "r²SCAN+rVV10", "program": "dft", "known_error": "In our tests on 21 metals, its reflectance near 633 nm missed the measured one by 4 percentage points in the median, but by 19 to 28 in copper, TiN and AuAl₂, and in an earlier test by 38 in VN."}, "notes": ["The spectrum is that of independent particles, without local fields or spin–orbit coupling. The free electrons' damping isn't calculated, but taken as 0.1 eV. The transitions between bands are smeared by 0.1 eV, and their lifetimes, which would smooth peaks and dips, are left out.", "A reflectance is a flat surface's at normal incidence, and the colour is that of its mirror reflection in daylight. They and ε are means over polarisations. The film is free-standing and has that mean ε, and the sunlight is AM1.5G. The sphere is far smaller than the wavelength, and a value for a range is a mean over photon energy.", "r²SCAN+rVV10 misplaces the f levels of La, so the transitions from or to them are unreliable.", "The lowest plasmon is taken as the first energy at which ε₁ rises through zero with an ε₂ under 2, or under 5 if that zero is sharp. The strongest peak of energy loss can lie far higher."], "values": {"unscreened_plasma_energy_of_free_electrons_eV": 3.64, "least_unscreened_plasma_energy_over_polarisations_eV": 3.24, "polarisation_of_plasmon_and_onset": "across c", "lowest_plasmon_eV": 1.39, "interband_onset_eV": null, "width_of_clear_window_above_plasmon_eV": 0.41, "reflectance_percent": {"450 nm": 28, "550 nm": 28, "633 nm": 21, "650 nm": 20}, "permittivity_at_633_nm": {"ε1": 7.1, "ε2": 1.6}, "interband_ε2": {"0.5 eV": 6.5, "0.75 eV": 11, "1 eV": 3.3, "1.25 eV": 1.5, "1.5 eV": 0.92, "2 eV": 1.7, "3 eV": 5.7, "5 eV": 8.6}, "colour_CIELAB": {"L*": 59, "a*": -6, "b*": -3, "C*": 7}, "sunlight_absorbed_by_an_opaque_piece_percent": 64, "daylight_through_a_10_nm_film_percent": 61, "width_of_hyperbolic_range_eV": 0.0, "absorption_of_a_small_sphere_in_water_um2_per_um3": {"400 to 700 nm": 7.7, "700 to 1350 nm": 17}, "mean_interband_ε2_from_800_to_2500_nm": 4.6}, "structure": {"cell": {"a": 4.428, "c": 22.267}, "sites": [["La", "6c", 0, 0, 0.2588], ["As", "3a", 0, 0, 0], ["Te", "3b", 0, 0, 0.5]], "relaxed_in": "r²SCAN+rVV10", "starting_structure": "a calculated one from the Alexandria database"}, "ground_state": {"method": "r²SCAN+rVV10", "program": "dft", "energy_above_hull_meV_per_atom": 0, "magnetic_order": "none"}, "notes_on_the_results": {"notes": ["The free electrons' plasma energy is 3.64 eV (3.8 across c and 3.2 along c). The plasmon is given for light polarised across c, where the crystal conducts best. With the transitions between bands, the lowest plasmon lies at 1.39 eV, where that polarisation's ε₁ rises through zero and ε₂, with the free electrons' part, is 1.2. By axis, the lowest plasmons are: 1.39 eV across c and none under 8 eV (a zero at 0.60 eV is too damped) along c.", "Up to 8 eV, the mean ε₂ of the transitions between bands has a local peak of 9.9 at 4.0 eV. For light polarised across c, the ε₂ of the transitions between bands is already over 1 at 0.3 eV, the lowest energy that is looked at, so no onset is given. But it falls under 1 higher up. Counting only energies below 5 eV, it stays there longest from 1.20 eV, and that stretch ends at 1.80 eV. It stays under 1 from the plasmon up to 1.80 eV, which is a clear window of 0.41 eV.", "Between 0.5 and 5 eV, a small sphere of it in water absorbs with its most prominent peak at 1.21 eV, where its cross-section for each volume is 59 μm² per μm³ and ε is −3.4 + 1.8i for the polarisation that absorbs most. The sphere's plasmon needs ε₁ near −3.5 and a small ε₂.", "From 5.85 eV to 6.05 eV, ε₁ is negative for one polarisation and positive for another. But to count as hyperbolic it has to be larger in size than ε₂ in both, and no such range is 0.05 eV wide. Within that stretch it comes nearest at 5.92 eV, where ε is 0.77 + 9.3i across c and −0.31 + 8.7i along c."]}, "run_times": {"this_property": ["r²SCAN+rVV10 single point with independent-particle optics (4 atoms, 500 k-points, 59 empty bands, k·p interpolation between the k-points): 19 min on 4 vCPUs (AMD EPYC)."]}}